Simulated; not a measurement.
{"formula": "Y2AgAuSe4", "space_group": "P-6m2", "property": "piezoelectric response", "method": {"name": "r²SCAN+rVV10, from the Berry phases and stresses of strained cells, the Born charges and the vibrations at Γ, at 0 K, with the response to a field in r²SCAN", "program": "dft", "known_error": "In our tests of r²SCAN on three crystals like wurtzite, d₃₃ was 2 to 20% from the measured one, and a soft crystal's coefficients, or those whose electrons' and atoms' parts largely cancel, can be much further off."}, "notes": ["The values leave out spin–orbit coupling.", "The remaining notes are on the crystal's structure and ground state.", "r²SCAN+rVV10 puts Cu's and Ag's filled d levels too high, so such a compound's gap is typically 0.6 to 1.1 eV too narrow, and can close.", "With spin–orbit coupling a gap in r²SCAN+rVV10 is usually too narrow, so it needn't be nearer the real one than the gap without."], "caution": "Some of these results are doubtful; see the notes after them.", "structure": {"cell": {"a": 4.192, "c": 15.698}, "sites": [["Ag", "1a", 0, 0, 0], ["Y", "2h", "1/3", "2/3", 0.2522], ["Au", "1f", "2/3", "1/3", 0.5], ["Se", "2g", 0, 0, 0.1561], ["Se", "2i", "2/3", "1/3", 0.3474]], "relaxed_in": "r²SCAN+rVV10", "starting_structure": "a calculated one from the Open Quantum Materials Database"}, "values": {"largest_longitudinal_e_C_per_m2": null, "largest_longitudinal_d_pC_per_N": null, "largest_shear_d_pC_per_N": null, "size_of_hydrostatic_d_pC_per_N": null, "largest_longitudinal_g_mV_m_per_N": null, "largest_thickness_coupling_k2_percent": null, "largest_shear_thickness_coupling_k2_percent": null, "largest_clamped_film_e31f_C_per_m2": null, "largest_harvesting_figure_GPa": null, "e_C_per_m2": null, "d_pC_per_N": null}, "ground_state": {"method": "r²SCAN+rVV10", "program": "dft", "energy_above_hull_meV_per_atom": 136, "magnetic_order": "none"}, "notes_on_the_results": {"notes": ["No reliable coefficients were found. The lowest vibration at Γ has a frequency of 12i cm⁻¹, which is within its error of zero, so the calculation can't tell whether the crystal would distort. That vibration's kinetic energy is 64% Se and 36% Y."]}, "run_times": {"this_property": ["r²SCAN+rVV10 finite-difference Γ-point phonons with their ground state (8 atoms, 98 k-points): 67 s on 16 vCPUs (Intel Xeon).", "r²SCAN DFPT permittivity and Born charges with their ground state (8 atoms, 98 k-points, further k-points of its own for the field's response): 39 s on 16 vCPUs (Intel Xeon).", "Together these used 28 vCPU-minutes."]}}